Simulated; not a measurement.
{"formula": "La8O3N4", "space_group": "C2/m", "property": "electric field gradients and quadrupole couplings", "method": {"name": "r²SCAN", "program": "dft", "known_error": "These runs use the DFT code's usual PAW data, as the ground state did."}, "notes": ["The gradients are for atoms at rest. Vzz is the tensor's principal value of largest size. A coupling is the size of eQVzz/h, for the isotope's tabulated quadrupole moment Q (Stone, IAEA, INDC(NDS)-0833, 2021). A site's number counts its element's sites in the structure's order.", "The gradients are those of the magnetic state, whose order, uneven filling of the orbitals or slight distortion can give a site a gradient or an asymmetry that the structure's symmetry forbids. Where it makes a site's atoms differ, the largest is given. An NQR line leaves out the hyperfine field of that order, which would split it."], "caution": "Some of these results are doubtful; see the notes after them.", "structure": {"cell": {"a": 10.422, "b": 10.47, "c": 7.384, "beta": 134.68}, "sites": [["La", "4g", 0, 0.2517, 0], ["La", "4h", 0, 0.2573, 0.5], ["La", "4i", 0.2562, 0, 0.5029], ["La", "4i", 0.2625, 0, 0.02], ["O", "2a", 0, 0, 0], ["O", "4e", 0.25, 0.25, 0], ["N", "2b", 0, 0.5, 0], ["N", "2d", 0, 0.5, 0.5], ["N", "4f", 0.25, 0.25, 0.5]], "relaxed_in": "r²SCAN", "starting_structure": "a calculated one from the Alexandria database"}, "values": {"sites": {"La1": {"Vzz_1e21_V_per_m2": -10.5, "asymmetry": 0.88, "isotope": "139La", "quadrupole_coupling_size_MHz": 52.2, "highest_NQR_line_MHz": 10.2}, "La2": {"Vzz_1e21_V_per_m2": -18.6, "asymmetry": 0.41, "isotope": "139La", "quadrupole_coupling_size_MHz": 92.4, "highest_NQR_line_MHz": 19.5}, "La3": {"Vzz_1e21_V_per_m2": 17.0, "asymmetry": 0.74, "isotope": "139La", "quadrupole_coupling_size_MHz": 84.8, "highest_NQR_line_MHz": 17.1}, "La4": {"Vzz_1e21_V_per_m2": -9.59, "asymmetry": 0.65, "isotope": "139La", "quadrupole_coupling_size_MHz": 47.8, "highest_NQR_line_MHz": 9.78}, "O1": {"Vzz_1e21_V_per_m2": 0.39, "asymmetry": 0.97, "isotope": "17O", "quadrupole_coupling_size_MHz": 0.241, "highest_NQR_line_MHz": 0.064}, "O2": {"Vzz_1e21_V_per_m2": 0.45, "asymmetry": 0.74, "isotope": "17O", "quadrupole_coupling_size_MHz": 0.28, "highest_NQR_line_MHz": 0.077}, "N1": {"Vzz_1e21_V_per_m2": 0.29, "asymmetry": 0.72, "Vzz_axis": "at 41° to its shortest bond (to La)", "isotope": "14N", "quadrupole_coupling_size_MHz": 0.141, "highest_NQR_line_MHz": 0.131}, "N2": {"Vzz_1e21_V_per_m2": -0.2, "asymmetry": 0.4, "Vzz_axis": "towards a neighbouring La", "isotope": "14N", "quadrupole_coupling_size_MHz": 0.097, "highest_NQR_line_MHz": 0.082}, "N3": {"Vzz_1e21_V_per_m2": -0.34, "asymmetry": 0.46, "Vzz_axis": "at 49° to its shortest bond (to La)", "isotope": "14N", "quadrupole_coupling_size_MHz": 0.167, "highest_NQR_line_MHz": 0.145}}}, "ground_state": {"method": "r²SCAN", "program": "dft", "energy_above_hull_meV_per_atom": 48, "magnetic_order": "ferromagnetic", "kind_of_order_is_decided_in_this_method": false}, "notes_on_the_results": {"notes": ["At La1, La2, La3, La4, O1 and O2, a coarser mesh of k-points may change the gradient by up to a quarter, or by 0.04 × 10²¹ V/m² where it is small.", "Where the asymmetry is near 1, Vzz's sign and axis say little.", "The remaining notes are on the crystal's structure and ground state.", "The magnetic order is undecided, since a rougher run with opposed spins, which are slight within the atomic spheres, ended near or below parallel spins and wasn't followed up. DFT often gives a metal weak moments that the real one lacks, so this one's may not be real."]}, "run_times": {"this_property": ["r²SCAN single point with electric field gradients (15 atoms, 9×9×9 k-mesh, spin-polarised): 4.0 min on 16 vCPUs (Intel Xeon).", "r²SCAN single point with electric field gradients on a coarser k-mesh as a check (15 atoms, 300 k-points, spin-polarised): 77 s on 16 vCPUs (Intel Xeon).", "Together these used 84 vCPU-minutes."]}}